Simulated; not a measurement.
{"material": "amorphous La₀.₇Ca₀.₃O₁.₃₅ on GaN", "family": "amorphous insulators on GaN and silicon carbide", "design": {"channel": "GaN", "host": "La", "guest": "Ca", "share": 0.3, "nitrogen": 0}, "what": "one periodic stack of amorphous La₀.₇Ca₀.₃O₁.₃₅ and GaN(0001), with two interfaces", "formula": "Ca13Ga120La30H18N120O67", "method": "Quenched from the melt with the learned potential PET-MAD, and partly relaxed in r²SCAN with the channel's inner planes held. The barriers use this stack's line-up, HSE06 edges for the channel, and dielectric-dependent PBE0 edges for the vibrating glass. The channel is two mirrored halves, whose backs are capped with hydrogen and face each other across a gap.", "check_against_measurements": {"summary": "Barriers for holes were compared with 18 photoemission values from three groups, mostly of simple oxides on GaN. A change of insulator within one group's values was 0.63 eV off, against 1.03 eV for predicting no change, but among the metal oxides alone it was hardly better than predicting no change. Barriers for electrons failed the same check (1.6 eV off, no better than no change), and oxynitrides, the interface's own dipole and the other properties are unchecked.", "properties": {"barrier for holes": {"bar": "missed, with an error in a change of 0.63 eV, where 0.5 was allowed and predicting no change gives 1.03", "least_change_taken_as_resolved": "0.65 eV"}}, "failed": {"barrier for electrons": "an error in a change of 1.63 eV, against a bar of 0.50 and 1.60 for predicting no change"}}, "known_limit": "Against 12 measured cases on GaN and SiC, ten of this method's conduction edges were within about 0.8 eV, as often high as low. MgO's was about 3 eV too low, and that of an oxide of Al and Ti 1.5 eV too high. So a change in the barrier for electrons between insulators was no better than predicting none.", "caveats": ["By our own rule, a cell is partly crystallised if its cations' strongest Bragg peak is over half a perfect crystal's. Glassy ones have 0.15 to 0.4 of it, and some lie between.", "The hybrid's gaps of these glasses can miss those of real films by about 2 eV either way. Silica's is 9.9 eV against a measured 8.9 (Afanas'ev and Stesmans, 2000), and MgO's barriers on GaN are 2.3 eV for holes and 0.1 for electrons, against a measured 1.2 and 2.8 (Supardan and colleagues, 2019)."], "against_photoemission": "This very pair wasn't compared. In the check's La₂O₃ on GaN, the barrier for holes is 0.97 eV below one group's measured value. This design may miss by another amount.", "quench_ps": 13.8, "partly_crystallised": false, "strongest_bragg_peak_of_the_cations": 0.315, "barriers_ev": {"electrons": 1.185, "holes": 0.6}, "r2scan_gap_at_one_k_point_ev": 1.746, "largest_force_left_ev_angstrom": 0.297, "structure_from_learned_potential": {"lattice_angstrom": [[9.567, 5.524, 0.0], [-9.567, 5.524, 0.0], [0.0, 0.0, 48.825]], "sites_fractional": [["Ga", 0.9932, 0.4904, 0.5766], ["Ga", 0.1642, 0.8435, 0.5745], ["Ga", 0.9992, 0.009, 0.5765], ["Ga", 0.1713, 0.338, 0.5767], ["Ga", 0.3462, 0.6724, 0.5759], ["Ga", 0.3306, 0.166, 0.565], ["Ga", 0.5013, 0.502, 0.5666], ["Ga", 0.6761, 0.8317, 0.5769], ["Ga", 0.4991, 0.9989, 0.5738], ["Ga", 0.661, 0.3292, 0.5768], ["Ga", 0.8401, 0.6649, 0.5757], ["Ga", 0.8216, 0.1579, 0.5755], ["N", 0.1674, 0.6682, 0.5648], ["N", 0.3332, 0.0006, 0.5596], ["N", 0.1666, 0.1713, 0.5611], ["N", 0.3344, 0.5025, 0.5609], ["N", 0.509, 0.8355, 0.5617], ["N", 0.499, 0.3336, 0.5603], ["N", 0.6723, 0.6645, 0.5617], ["N", 0.8326, 0.9994, 0.5613], ["N", 0.6622, 0.168, 0.5612], ["N", 0.8301, 0.4936, 0.5621], ["N", 0.9969, 0.8392, 0.5616], ["N", 0.9981, 0.3271, 0.563], ["Ga", 0.1663, 0.6663, 0.5229], ["Ga", 0.3334, 0.9973, 0.5198], ["Ga", 0.1631, 0.1668, 0.5206], ["Ga", 0.331, 0.5002, 0.5206], ["Ga", 0.5019, 0.8334, 0.5218], ["Ga", 0.5026, 0.3339, 0.5194], ["Ga", 0.6704, 0.6698, 0.5209], ["Ga", 0.833, 0.0, 0.5218], ["Ga", 0.6668, 0.1671, 0.5216], ["Ga", 0.8333, 0.4991, 0.5221], ["Ga", 0.9994, 0.8346, 0.5218], ["Ga", 0.9988, 0.3321, 0.5225], ["N", 0.0, 0.5, 0.5084], ["N", 0.1667, 0.8333, 0.5084], ["N", 0.0, 0.0, 0.5084], ["N", 0.1667, 0.3333, 0.5084], ["N", 0.3333, 0.6667, 0.5084], ["N", 0.3333, 0.1667, 0.5084], ["N", 0.5, 0.5, 0.5084], ["N", 0.6667, 0.8333, 0.5084], ["N", 0.5, 0.0, 0.5084], ["N", 0.6667, 0.3333, 0.5084], ["N", 0.8333, 0.6667, 0.5084], ["N", 0.8333, 0.1667, 0.5084], ["Ga", 0.0, 0.5, 0.4683], ["Ga", 0.1667, 0.8333, 0.4683], ["Ga", 0.0, 0.0, 0.4683], ["Ga", 0.1667, 0.3333, 0.4683], ["Ga", 0.3333, 0.6667, 0.4683], ["Ga", 0.3333, 0.1667, 0.4683], ["Ga", 0.5, 0.5, 0.4683], ["Ga", 0.6667, 0.8333, 0.4683], ["Ga", 0.5, 0.0, 0.4683], ["Ga", 0.6667, 0.3333, 0.4683], ["Ga", 0.8333, 0.6667, 0.4683], ["Ga", 0.8333, 0.1667, 0.4683], ["N", 0.1667, 0.6667, 0.4552], ["N", 0.3333, 1.0, 0.4552], ["N", 0.1667, 0.1667, 0.4552], ["N", 0.3333, 0.5, 0.4552], ["N", 0.5, 0.8333, 0.4552], ["N", 0.5, 0.3333, 0.4552], ["N", 0.6667, 0.6667, 0.4552], ["N", 0.8333, 1.0, 0.4552], ["N", 0.6667, 0.1667, 0.4552], ["N", 0.8333, 0.5, 0.4552], ["N", 0.0, 0.8333, 0.4552], ["N", 1.0, 0.3333, 0.4552], ["Ga", 0.1667, 0.6667, 0.4151], ["Ga", 0.3333, 1.0, 0.4151], ["Ga", 0.1667, 0.1667, 0.4151], ["Ga", 0.3333, 0.5, 0.4151], ["Ga", 0.5, 0.8333, 0.4151], ["Ga", 0.5, 0.3333, 0.4151], ["Ga", 0.6667, 0.6667, 0.4151], ["Ga", 0.8333, 1.0, 0.4151], ["Ga", 0.6667, 0.1667, 0.4151], ["Ga", 0.8333, 0.5, 0.4151], ["Ga", 0.0, 0.8333, 0.4151], ["Ga", 1.0, 0.3333, 0.4151], ["N", 0.0, 0.5, 0.402], ["N", 0.1667, 0.8333, 0.402], ["N", 0.0, 0.0, 0.402], ["N", 0.1667, 0.3333, 0.402], ["N", 0.3333, 0.6667, 0.402], ["N", 0.3333, 0.1667, 0.402], ["N", 0.5, 0.5, 0.402], ["N", 0.6667, 0.8333, 0.402], ["N", 0.5, 0.0, 0.402], ["N", 0.6667, 0.3333, 0.402], ["N", 0.8333, 0.6667, 0.402], ["N", 0.8333, 0.1667, 0.402], ["Ga", 0.0, 0.5, 0.3619], ["Ga", 0.1667, 0.8333, 0.3619], ["Ga", 0.0, 0.0, 0.3619], ["Ga", 0.1667, 0.3333, 0.3619], ["Ga", 0.3333, 0.6667, 0.3619], ["Ga", 0.3333, 0.1667, 0.3619], ["Ga", 0.5, 0.5, 0.3619], ["Ga", 0.6667, 0.8333, 0.3619], ["Ga", 0.5, 0.0, 0.3619], ["Ga", 0.6667, 0.3333, 0.3619], ["Ga", 0.8333, 0.6667, 0.3619], ["Ga", 0.8333, 0.1667, 0.3619], ["N", 0.1667, 0.6667, 0.3488], ["N", 0.3333, 1.0, 0.3488], ["N", 0.1667, 0.1667, 0.3488], ["N", 0.3333, 0.5, 0.3488], ["N", 0.5, 0.8333, 0.3488], ["N", 0.5, 0.3333, 0.3488], ["N", 0.6667, 0.6667, 0.3488], ["N", 0.8333, 1.0, 0.3488], ["N", 0.6667, 0.1667, 0.3488], ["N", 0.8333, 0.5, 0.3488], ["N", 0.0, 0.8333, 0.3488], ["N", 1.0, 0.3333, 0.3488], ["H", 0.3333, 1.0, 0.3279], ["H", 0.1667, 0.1667, 0.3279], ["H", 0.3333, 0.5, 0.3279], ["H", 0.5, 0.8333, 0.3279], ["H", 0.6667, 0.6667, 0.3279], ["H", 0.6667, 0.1667, 0.3279], ["H", 0.8333, 0.5, 0.3279], ["H", 0.0, 0.8333, 0.3279], ["H", 1.0, 0.3333, 0.3279], ["Ga", 0.0022, 0.4944, 0.0115], ["Ga", 0.1701, 0.8358, 0.0012], ["Ga", 0.9939, 0.0049, 0.9986], ["Ga", 0.1808, 0.3397, 0.0006], ["Ga", 0.334, 0.6686, 0.9969], ["Ga", 0.3288, 0.1565, 0.9941], ["Ga", 0.5112, 0.4953, 0.9976], ["Ga", 0.6605, 0.8238, 0.9987], ["Ga", 0.5107, 0.0022, 0.9998], ["Ga", 0.6643, 0.3308, 0.0077], ["Ga", 0.843, 0.6721, 0.9981], ["Ga", 0.8419, 0.1762, 0.9971], ["N", 0.1675, 0.6658, 0.014], ["N", 0.3406, 0.0013, 0.0122], ["N", 0.169, 0.1649, 0.0116], ["N", 0.3479, 0.5086, 0.0122], ["N", 0.4981, 0.831, 0.0128], ["N", 0.4935, 0.3228, 0.0128], ["N", 0.6744, 0.6628, 0.0126], ["N", 0.8257, 0.0008, 0.0116], ["N", 0.6753, 0.17, 0.0137], ["N", 0.8345, 0.4994, 0.0134], ["N", 0.003, 0.84, 0.0126], ["N", 0.0089, 0.3308, 0.0149], ["Ga", 0.1713, 0.6705, 0.0544], ["Ga", 0.3354, 0.0022, 0.0523], ["Ga", 0.1674, 0.1654, 0.0521], ["Ga", 0.3362, 0.5025, 0.0523], ["Ga", 0.4998, 0.8325, 0.0526], ["Ga", 0.4954, 0.3317, 0.0533], ["Ga", 0.6671, 0.6661, 0.0525], ["Ga", 0.8319, 0.9994, 0.0521], ["Ga", 0.6677, 0.1645, 0.0539], ["Ga", 0.832, 0.502, 0.0551], ["Ga", 0.0001, 0.8349, 0.0527], ["Ga", 0.0008, 0.3286, 0.0548], ["N", 0.0, 0.5, 0.0663], ["N", 0.1667, 0.8333, 0.0663], ["N", 0.0, 0.0, 0.0663], ["N", 0.1667, 0.3333, 0.0663], ["N", 0.3333, 0.6667, 0.0663], ["N", 0.3333, 0.1667, 0.0663], ["N", 0.5, 0.5, 0.0663], ["N", 0.6667, 0.8333, 0.0663], ["N", 0.5, 0.0, 0.0663], ["N", 0.6667, 0.3333, 0.0663], ["N", 0.8333, 0.6667, 0.0663], ["N", 0.8333, 0.1667, 0.0663], ["Ga", 0.0, 0.5, 0.1064], ["Ga", 0.1667, 0.8333, 0.1064], ["Ga", 0.0, 0.0, 0.1064], ["Ga", 0.1667, 0.3333, 0.1064], ["Ga", 0.3333, 0.6667, 0.1064], ["Ga", 0.3333, 0.1667, 0.1064], ["Ga", 0.5, 0.5, 0.1064], ["Ga", 0.6667, 0.8333, 0.1064], ["Ga", 0.5, 0.0, 0.1064], ["Ga", 0.6667, 0.3333, 0.1064], ["Ga", 0.8333, 0.6667, 0.1064], ["Ga", 0.8333, 0.1667, 0.1064], ["N", 0.1667, 0.6667, 0.1195], ["N", 0.3333, 1.0, 0.1195], ["N", 0.1667, 0.1667, 0.1195], ["N", 0.3333, 0.5, 0.1195], ["N", 0.5, 0.8333, 0.1195], ["N", 0.5, 0.3333, 0.1195], ["N", 0.6667, 0.6667, 0.1195], ["N", 0.8333, 1.0, 0.1195], ["N", 0.6667, 0.1667, 0.1195], ["N", 0.8333, 0.5, 0.1195], ["N", 0.0, 0.8333, 0.1195], ["N", 1.0, 0.3333, 0.1195], ["Ga", 0.1667, 0.6667, 0.1596], ["Ga", 0.3333, 1.0, 0.1596], ["Ga", 0.1667, 0.1667, 0.1596], ["Ga", 0.3333, 0.5, 0.1596], ["Ga", 0.5, 0.8333, 0.1596], ["Ga", 0.5, 0.3333, 0.1596], ["Ga", 0.6667, 0.6667, 0.1596], ["Ga", 0.8333, 1.0, 0.1596], ["Ga", 0.6667, 0.1667, 0.1596], ["Ga", 0.8333, 0.5, 0.1596], ["Ga", 0.0, 0.8333, 0.1596], ["Ga", 1.0, 0.3333, 0.1596], ["N", 0.0, 0.5, 0.1727], ["N", 0.1667, 0.8333, 0.1727], ["N", 0.0, 0.0, 0.1727], ["N", 0.1667, 0.3333, 0.1727], ["N", 0.3333, 0.6667, 0.1727], ["N", 0.3333, 0.1667, 0.1727], ["N", 0.5, 0.5, 0.1727], ["N", 0.6667, 0.8333, 0.1727], ["N", 0.5, 0.0, 0.1727], ["N", 0.6667, 0.3333, 0.1727], ["N", 0.8333, 0.6667, 0.1727], ["N", 0.8333, 0.1667, 0.1727], ["Ga", 0.0, 0.5, 0.2128], ["Ga", 0.1667, 0.8333, 0.2128], ["Ga", 0.0, 0.0, 0.2128], ["Ga", 0.1667, 0.3333, 0.2128], ["Ga", 0.3333, 0.6667, 0.2128], ["Ga", 0.3333, 0.1667, 0.2128], ["Ga", 0.5, 0.5, 0.2128], ["Ga", 0.6667, 0.8333, 0.2128], ["Ga", 0.5, 0.0, 0.2128], ["Ga", 0.6667, 0.3333, 0.2128], ["Ga", 0.8333, 0.6667, 0.2128], ["Ga", 0.8333, 0.1667, 0.2128], ["N", 0.1667, 0.6667, 0.2259], ["N", 0.3333, 1.0, 0.2259], ["N", 0.1667, 0.1667, 0.2259], ["N", 0.3333, 0.5, 0.2259], ["N", 0.5, 0.8333, 0.2259], ["N", 0.5, 0.3333, 0.2259], ["N", 0.6667, 0.6667, 0.2259], ["N", 0.8333, 1.0, 0.2259], ["N", 0.6667, 0.1667, 0.2259], ["N", 0.8333, 0.5, 0.2259], ["N", 0.0, 0.8333, 0.2259], ["N", 1.0, 0.3333, 0.2259], ["H", 0.3333, 1.0, 0.2468], ["H", 0.1667, 0.1667, 0.2468], ["H", 0.3333, 0.5, 0.2468], ["H", 0.5, 0.8333, 0.2468], ["H", 0.6667, 0.6667, 0.2468], ["H", 0.6667, 0.1667, 0.2468], ["H", 0.8333, 0.5, 0.2468], ["H", 0.0, 0.8333, 0.2468], ["H", 1.0, 0.3333, 0.2468], ["O", 0.7779, 0.1261, 0.6122], ["La", 0.2776, 0.6148, 0.8906], ["O", 0.7012, 0.8167, 0.6134], ["La", 0.1828, 0.6869, 0.628], ["O", 0.2548, 0.0257, 0.7292], ["La", 0.3818, 0.1072, 0.6371], ["O", 0.3863, 0.2821, 0.6632], ["O", 0.7551, 0.395, 0.7811], ["O", 0.2084, 0.3668, 0.9641], ["O", 0.4915, 0.0364, 0.6683], ["O", 0.8789, 0.6588, 0.612], ["O", 0.7257, 0.987, 0.6794], ["La", 0.6157, 0.8295, 0.8043], ["O", 0.0548, 0.5371, 0.8545], ["O", 0.1706, 0.8848, 0.6112], ["O", 0.3907, 0.7102, 0.779], ["La", 0.5791, 0.989, 0.8674], ["La", 0.3618, 0.4665, 0.6536], ["O", 0.6925, 0.8677, 0.8523], ["O", 0.867, 0.3454, 0.6716], ["O", 0.143, 0.7315, 0.9122], ["La", 0.7139, 0.7698, 0.6942], ["O", 0.7907, 0.5547, 0.8553], ["O", 0.5147, 0.9674, 0.8188], ["O", 0.033, 0.0369, 0.7711], ["La", 0.2387, 0.6424, 0.8204], ["O", 0.5059, 0.1195, 0.9025], ["O", 0.288, 0.8197, 0.856], ["Ca", 0.2719, 0.3285, 0.8592], ["O", 0.6863, 0.7762, 0.741], ["O", 0.1486, 0.3229, 0.6731], ["O", 0.4781, 0.615, 0.6908], ["O", 0.464, 0.9834, 0.6102], ["La", 0.8578, 0.0274, 0.7424], ["Ca", 0.6859, 0.5545, 0.7675], ["La", 0.5982, 0.9239, 0.6361], ["O", 0.8815, 0.2529, 0.9625], ["O", 0.169, 0.8165, 0.9643], ["La", 0.6483, 0.1567, 0.7817], ["O", 0.9587, 0.9673, 0.7067], ["Ca", 0.3689, 0.2445, 0.9161], ["La", 0.6828, 0.1499, 0.6998], ["O", 0.4576, 0.4245, 0.7531], ["O", 0.4755, 0.3655, 0.8712], ["O", 0.7361, 0.2433, 0.8468], ["O", 0.3051, 0.117, 0.9568], ["La", 0.0377, 0.5678, 0.9473], ["O", 0.7985, 0.0989, 0.9016], ["La", 0.3038, 0.9984, 0.8301], ["La", 0.9262, 0.3167, 0.8772], ["La", 0.7901, 0.4685, 0.6431], ["O", 0.6158, 0.7627, 0.9634], ["O", 0.5562, 0.0183, 0.7402], ["La", 0.2965, 0.1994, 0.7661], ["La", 0.6135, 0.6149, 0.8625], ["O", 0.9621, 0.0126, 0.9608], ["O", 0.4074, 0.0981, 0.7857], ["Ca", 0.7024, 0.2027, 0.9345], ["O", 0.79, 0.0474, 0.7888], ["O", 0.1638, 0.4451, 0.7367], ["O", 0.2372, 0.2279, 0.8118], ["O", 0.6129, 0.3237, 0.6129], ["Ca", 0.0369, 0.8292, 0.7249], ["O", 0.2999, 0.6671, 0.9594], ["O", 0.367, 0.572, 0.8486], ["O", 0.0639, 0.4446, 0.9136], ["O", 0.7876, 0.4188, 0.9155], ["La", 0.9698, 0.8612, 0.6389], ["O", 0.0126, 0.0537, 0.613], ["Ca", 0.4089, 0.5492, 0.9438], ["La", 0.026, 0.2115, 0.8065], ["O", 0.8255, 0.6668, 0.6697], ["Ca", 0.6466, 0.3333, 0.878], ["Ca", 0.09, 0.4676, 0.6948], ["O", 0.2801, 0.4076, 0.9055], ["La", 0.0612, 0.9103, 0.937], ["O", 0.9215, 0.68, 0.7592], ["Ca", 0.9514, 0.9948, 0.8719], ["La", 0.9642, 0.827, 0.7969], ["La", 0.9879, 0.485, 0.7561], ["Ca", 0.7102, 0.5592, 0.9329], ["O", 0.1707, 0.7189, 0.7276], ["O", 0.7254, 0.6964, 0.8039], ["O", 0.1803, 0.9538, 0.6662], ["La", 0.0109, 0.7153, 0.8733], ["O", 0.5582, 0.0247, 0.9631], ["O", 0.3728, 0.6791, 0.6133], ["O", 0.9843, 0.4665, 0.6149], ["O", 0.199, 0.3614, 0.6135], ["O", 0.884, 0.8057, 0.9017], ["La", 0.7021, 0.864, 0.9242], ["Ca", 0.8525, 0.4472, 0.8235], ["La", 0.3716, 0.9145, 0.9355], ["O", 0.586, 0.6372, 0.9079], ["O", 0.845, 0.2462, 0.7381], ["La", 0.3309, 0.8803, 0.7594], ["O", 0.0556, 0.9049, 0.8424], ["O", 0.1795, 0.8127, 0.7994], ["La", 0.3987, 0.5824, 0.7386], ["O", 0.0388, 0.4351, 0.7988], ["O", 0.4808, 0.828, 0.9049], ["O", 0.2263, 0.6605, 0.6695], ["O", 0.1375, 0.0954, 0.904], ["Ca", 0.1923, 0.1331, 0.6924], ["La", 0.9843, 0.249, 0.6368], ["La", 0.0652, 0.2397, 0.9324], ["O", 0.8827, 0.6671, 0.9616], ["O", 0.5283, 0.4556, 0.9614], ["O", 0.0278, 0.2121, 0.8527], ["Ca", 0.2961, 0.8703, 0.6917]]}, "structure_after_r2scan": {"lattice_angstrom": [[9.567, 5.524, 0.0], [-9.567, 5.524, 0.0], [0.0, 0.0, 48.825]], "sites_fractional": [["Ga", 0.9848, 0.4841, 0.5757], ["Ga", 0.1622, 0.8409, 0.5757], ["Ga", 0.9977, 0.0075, 0.5774], ["Ga", 0.1677, 0.3384, 0.5777], ["Ga", 0.3433, 0.673, 0.5771], ["Ga", 0.33, 0.166, 0.5662], ["Ga", 0.5002, 0.5012, 0.5679], ["Ga", 0.675, 0.8313, 0.5772], ["Ga", 0.4984, 0.0012, 0.5746], ["Ga", 0.6575, 0.3289, 0.5769], ["Ga", 0.8377, 0.6634, 0.5763], ["Ga", 0.8184, 0.1545, 0.5749], ["N", 0.1631, 0.6646, 0.5652], ["N", 0.3302, 0.999, 0.5602], ["N", 0.1656, 0.1718, 0.562], ["N", 0.3332, 0.503, 0.5619], ["N", 0.5066, 0.8357, 0.5624], ["N", 0.4968, 0.3333, 0.5599], ["N", 0.6706, 0.6638, 0.5618], ["N", 0.832, 0.9972, 0.5611], ["N", 0.6608, 0.1685, 0.5611], ["N", 0.8261, 0.4934, 0.5617], ["N", 0.996, 0.8378, 0.5622], ["N", 0.995, 0.3242, 0.5626], ["Ga", 0.1659, 0.666, 0.5233], ["Ga", 0.3331, 0.9974, 0.5203], ["Ga", 0.1631, 0.167, 0.5213], ["Ga", 0.331, 0.5004, 0.5213], ["Ga", 0.5017, 0.8335, 0.5224], ["Ga", 0.5021, 0.3339, 0.5197], ["Ga", 0.67, 0.6692, 0.5213], ["Ga", 0.8331, 0.9996, 0.5219], ["Ga", 0.6665, 0.1673, 0.5217], ["Ga", 0.8325, 0.4992, 0.5221], ["Ga", 0.9992, 0.8344, 0.5224], ["Ga", 0.9986, 0.3316, 0.5224], ["N", 0.0, 0.5, 0.5084], ["N", 0.1667, 0.8333, 0.5084], ["N", 0.0, 0.0, 0.5084], ["N", 0.1667, 0.3333, 0.5084], ["N", 0.3333, 0.6667, 0.5084], ["N", 0.3333, 0.1667, 0.5084], ["N", 0.5, 0.5, 0.5084], ["N", 0.6667, 0.8333, 0.5084], ["N", 0.5, 0.0, 0.5084], ["N", 0.6667, 0.3333, 0.5084], ["N", 0.8333, 0.6667, 0.5084], ["N", 0.8333, 0.1667, 0.5084], ["Ga", 0.0, 0.5, 0.4683], ["Ga", 0.1667, 0.8333, 0.4683], ["Ga", 0.0, 0.0, 0.4683], ["Ga", 0.1667, 0.3333, 0.4683], ["Ga", 0.3333, 0.6667, 0.4683], ["Ga", 0.3333, 0.1667, 0.4683], ["Ga", 0.5, 0.5, 0.4683], ["Ga", 0.6667, 0.8333, 0.4683], ["Ga", 0.5, 0.0, 0.4683], ["Ga", 0.6667, 0.3333, 0.4683], ["Ga", 0.8333, 0.6667, 0.4683], ["Ga", 0.8333, 0.1667, 0.4683], ["N", 0.1667, 0.6667, 0.4552], ["N", 0.3333, 1.0, 0.4552], ["N", 0.1667, 0.1667, 0.4552], ["N", 0.3333, 0.5, 0.4552], ["N", 0.5, 0.8333, 0.4552], ["N", 0.5, 0.3333, 0.4552], ["N", 0.6667, 0.6667, 0.4552], ["N", 0.8333, 1.0, 0.4552], ["N", 0.6667, 0.1667, 0.4552], ["N", 0.8333, 0.5, 0.4552], ["N", 0.0, 0.8333, 0.4552], ["N", 1.0, 0.3333, 0.4552], ["Ga", 0.1667, 0.6667, 0.4151], ["Ga", 0.3333, 1.0, 0.4151], ["Ga", 0.1667, 0.1667, 0.4151], ["Ga", 0.3333, 0.5, 0.4151], ["Ga", 0.5, 0.8333, 0.4151], ["Ga", 0.5, 0.3333, 0.4151], ["Ga", 0.6667, 0.6667, 0.4151], ["Ga", 0.8333, 1.0, 0.4151], ["Ga", 0.6667, 0.1667, 0.4151], ["Ga", 0.8333, 0.5, 0.4151], ["Ga", 0.0, 0.8333, 0.4151], ["Ga", 1.0, 0.3333, 0.4151], ["N", 0.0, 0.5, 0.402], ["N", 0.1667, 0.8333, 0.402], ["N", 0.0, 0.0, 0.402], ["N", 0.1667, 0.3333, 0.402], ["N", 0.3333, 0.6667, 0.402], ["N", 0.3333, 0.1667, 0.402], ["N", 0.5, 0.5, 0.402], ["N", 0.6667, 0.8333, 0.402], ["N", 0.5, 0.0, 0.402], ["N", 0.6667, 0.3333, 0.402], ["N", 0.8333, 0.6667, 0.402], ["N", 0.8333, 0.1667, 0.402], ["Ga", 0.0, 0.5, 0.3619], ["Ga", 0.1667, 0.8333, 0.3619], ["Ga", 0.0, 0.0, 0.3619], ["Ga", 0.1667, 0.3333, 0.3619], ["Ga", 0.3333, 0.6667, 0.3619], ["Ga", 0.3333, 0.1667, 0.3619], ["Ga", 0.5, 0.5, 0.3619], ["Ga", 0.6667, 0.8333, 0.3619], ["Ga", 0.5, 0.0, 0.3619], ["Ga", 0.6667, 0.3333, 0.3619], ["Ga", 0.8333, 0.6667, 0.3619], ["Ga", 0.8333, 0.1667, 0.3619], ["N", 0.1667, 0.6667, 0.3488], ["N", 0.3333, 1.0, 0.3488], ["N", 0.1667, 0.1667, 0.3488], ["N", 0.3333, 0.5, 0.3488], ["N", 0.5, 0.8333, 0.3488], ["N", 0.5, 0.3333, 0.3488], ["N", 0.6667, 0.6667, 0.3488], ["N", 0.8333, 1.0, 0.3488], ["N", 0.6667, 0.1667, 0.3488], ["N", 0.8333, 0.5, 0.3488], ["N", 0.0, 0.8333, 0.3488], ["N", 1.0, 0.3333, 0.3488], ["H", 0.3333, 1.0, 0.3279], ["H", 0.1667, 0.1667, 0.3279], ["H", 0.3333, 0.5, 0.3279], ["H", 0.5, 0.8333, 0.3279], ["H", 0.6667, 0.6667, 0.3279], ["H", 0.6667, 0.1667, 0.3279], ["H", 0.8333, 0.5, 0.3279], ["H", 0.0, 0.8333, 0.3279], ["H", 1.0, 0.3333, 0.3279], ["Ga", 0.9947, 0.4831, 0.0064], ["Ga", 0.1658, 0.8347, 0.0006], ["Ga", 0.995, 0.0122, 0.9993], ["Ga", 0.1815, 0.3396, 0.0006], ["Ga", 0.3303, 0.6707, 0.9964], ["Ga", 0.329, 0.1576, 0.9947], ["Ga", 0.5102, 0.4971, 0.9973], ["Ga", 0.6617, 0.8263, 0.998], ["Ga", 0.5107, 0.0025, 0.9989], ["Ga", 0.6658, 0.3332, 0.0065], ["Ga", 0.8403, 0.6752, 0.9985], ["Ga", 0.8411, 0.1835, 0.998], ["N", 0.1595, 0.6605, 0.0128], ["N", 0.3393, 0.9994, 0.0119], ["N", 0.1717, 0.1672, 0.0124], ["N", 0.3474, 0.5109, 0.012], ["N", 0.498, 0.8317, 0.0123], ["N", 0.4948, 0.3251, 0.0125], ["N", 0.672, 0.6646, 0.0128], ["N", 0.8243, 0.0045, 0.0117], ["N", 0.6715, 0.1701, 0.014], ["N", 0.8348, 0.502, 0.0132], ["N", 0.0013, 0.8436, 0.0127], ["N", 0.011, 0.3287, 0.0157], ["Ga", 0.1683, 0.6677, 0.0531], ["Ga", 0.3352, 0.0014, 0.0519], ["Ga", 0.1677, 0.1662, 0.0522], ["Ga", 0.3362, 0.5029, 0.0519], ["Ga", 0.4996, 0.8326, 0.0521], ["Ga", 0.496, 0.3319, 0.0529], ["Ga", 0.6668, 0.6664, 0.0523], ["Ga", 0.8313, 1.0, 0.052], ["Ga", 0.667, 0.1647, 0.0537], ["Ga", 0.8337, 0.5024, 0.0542], ["Ga", 1.0, 0.8355, 0.0525], ["Ga", 0.0014, 0.3306, 0.0547], ["N", 0.0, 0.5, 0.0663], ["N", 0.1667, 0.8333, 0.0663], ["N", 0.0, 0.0, 0.0663], ["N", 0.1667, 0.3333, 0.0663], ["N", 0.3333, 0.6667, 0.0663], ["N", 0.3333, 0.1667, 0.0663], ["N", 0.5, 0.5, 0.0663], ["N", 0.6667, 0.8333, 0.0663], ["N", 0.5, 0.0, 0.0663], ["N", 0.6667, 0.3333, 0.0663], ["N", 0.8333, 0.6667, 0.0663], ["N", 0.8333, 0.1667, 0.0663], ["Ga", 0.0, 0.5, 0.1064], ["Ga", 0.1667, 0.8333, 0.1064], ["Ga", 0.0, 0.0, 0.1064], ["Ga", 0.1667, 0.3333, 0.1064], ["Ga", 0.3333, 0.6667, 0.1064], ["Ga", 0.3333, 0.1667, 0.1064], ["Ga", 0.5, 0.5, 0.1064], ["Ga", 0.6667, 0.8333, 0.1064], ["Ga", 0.5, 0.0, 0.1064], ["Ga", 0.6667, 0.3333, 0.1064], ["Ga", 0.8333, 0.6667, 0.1064], ["Ga", 0.8333, 0.1667, 0.1064], ["N", 0.1667, 0.6667, 0.1195], ["N", 0.3333, 1.0, 0.1195], ["N", 0.1667, 0.1667, 0.1195], ["N", 0.3333, 0.5, 0.1195], ["N", 0.5, 0.8333, 0.1195], ["N", 0.5, 0.3333, 0.1195], ["N", 0.6667, 0.6667, 0.1195], ["N", 0.8333, 1.0, 0.1195], ["N", 0.6667, 0.1667, 0.1195], ["N", 0.8333, 0.5, 0.1195], ["N", 0.0, 0.8333, 0.1195], ["N", 1.0, 0.3333, 0.1195], ["Ga", 0.1667, 0.6667, 0.1596], ["Ga", 0.3333, 1.0, 0.1596], ["Ga", 0.1667, 0.1667, 0.1596], ["Ga", 0.3333, 0.5, 0.1596], ["Ga", 0.5, 0.8333, 0.1596], ["Ga", 0.5, 0.3333, 0.1596], ["Ga", 0.6667, 0.6667, 0.1596], ["Ga", 0.8333, 1.0, 0.1596], ["Ga", 0.6667, 0.1667, 0.1596], ["Ga", 0.8333, 0.5, 0.1596], ["Ga", 0.0, 0.8333, 0.1596], ["Ga", 1.0, 0.3333, 0.1596], ["N", 0.0, 0.5, 0.1727], ["N", 0.1667, 0.8333, 0.1727], ["N", 0.0, 0.0, 0.1727], ["N", 0.1667, 0.3333, 0.1727], ["N", 0.3333, 0.6667, 0.1727], ["N", 0.3333, 0.1667, 0.1727], ["N", 0.5, 0.5, 0.1727], ["N", 0.6667, 0.8333, 0.1727], ["N", 0.5, 0.0, 0.1727], ["N", 0.6667, 0.3333, 0.1727], ["N", 0.8333, 0.6667, 0.1727], ["N", 0.8333, 0.1667, 0.1727], ["Ga", 0.0, 0.5, 0.2128], ["Ga", 0.1667, 0.8333, 0.2128], ["Ga", 0.0, 0.0, 0.2128], ["Ga", 0.1667, 0.3333, 0.2128], ["Ga", 0.3333, 0.6667, 0.2128], ["Ga", 0.3333, 0.1667, 0.2128], ["Ga", 0.5, 0.5, 0.2128], ["Ga", 0.6667, 0.8333, 0.2128], ["Ga", 0.5, 0.0, 0.2128], ["Ga", 0.6667, 0.3333, 0.2128], ["Ga", 0.8333, 0.6667, 0.2128], ["Ga", 0.8333, 0.1667, 0.2128], ["N", 0.1667, 0.6667, 0.2259], ["N", 0.3333, 1.0, 0.2259], ["N", 0.1667, 0.1667, 0.2259], ["N", 0.3333, 0.5, 0.2259], ["N", 0.5, 0.8333, 0.2259], ["N", 0.5, 0.3333, 0.2259], ["N", 0.6667, 0.6667, 0.2259], ["N", 0.8333, 1.0, 0.2259], ["N", 0.6667, 0.1667, 0.2259], ["N", 0.8333, 0.5, 0.2259], ["N", 0.0, 0.8333, 0.2259], ["N", 1.0, 0.3333, 0.2259], ["H", 0.3333, 1.0, 0.2468], ["H", 0.1667, 0.1667, 0.2468], ["H", 0.3333, 0.5, 0.2468], ["H", 0.5, 0.8333, 0.2468], ["H", 0.6667, 0.6667, 0.2468], ["H", 0.6667, 0.1667, 0.2468], ["H", 0.8333, 0.5, 0.2468], ["H", 0.0, 0.8333, 0.2468], ["H", 1.0, 0.3333, 0.2468], ["O", 0.7687, 0.1107, 0.6109], ["La", 0.2801, 0.6312, 0.8925], ["O", 0.6946, 0.8104, 0.6136], ["La", 0.1515, 0.6584, 0.628], ["O", 0.2246, 0.0311, 0.733], ["La", 0.3516, 0.0768, 0.6397], ["O", 0.3639, 0.2649, 0.664], ["O", 0.7511, 0.4186, 0.7818], ["O", 0.2035, 0.3665, 0.9643], ["O", 0.454, 0.9935, 0.6688], ["O", 0.8689, 0.6528, 0.613], ["O", 0.7042, 0.9768, 0.6801], ["La", 0.609, 0.8462, 0.7932], ["O", 0.0506, 0.5657, 0.8545], ["O", 0.1626, 0.8711, 0.6127], ["O", 0.3716, 0.7198, 0.7769], ["La", 0.5557, 0.999, 0.8624], ["La", 0.3274, 0.4531, 0.6577], ["O", 0.6891, 0.8962, 0.8568], ["O", 0.8289, 0.3177, 0.6679], ["O", 0.1326, 0.7541, 0.9113], ["La", 0.696, 0.776, 0.7], ["O", 0.7834, 0.5745, 0.8565], ["O", 0.5002, 0.9642, 0.8143], ["O", 0.0296, 0.0777, 0.7726], ["La", 0.2393, 0.6813, 0.8212], ["O", 0.505, 0.154, 0.9049], ["O", 0.2817, 0.8625, 0.8546], ["Ca", 0.2666, 0.3531, 0.8594], ["O", 0.6886, 0.8333, 0.7464], ["O", 0.1144, 0.2865, 0.6754], ["O", 0.4523, 0.6312, 0.691], ["O", 0.467, 0.9971, 0.6107], ["La", 0.8749, 0.077, 0.7415], ["Ca", 0.6705, 0.561, 0.7685], ["La", 0.583, 0.9119, 0.6364], ["O", 0.878, 0.3116, 0.9684], ["O", 0.1571, 0.824, 0.9637], ["La", 0.6317, 0.177, 0.787], ["O", 0.939, 0.9619, 0.7066], ["Ca", 0.3639, 0.2579, 0.9169], ["La", 0.6489, 0.1357, 0.7003], ["O", 0.4495, 0.4543, 0.7527], ["O", 0.4695, 0.3883, 0.8704], ["O", 0.7165, 0.2594, 0.8438], ["O", 0.3105, 0.1231, 0.9575], ["La", 0.0163, 0.5785, 0.945], ["O", 0.8119, 0.1379, 0.9065], ["La", 0.273, 0.0343, 0.8296], ["La", 0.9113, 0.3399, 0.8769], ["La", 0.7639, 0.4597, 0.644], ["O", 0.6326, 0.7737, 0.9621], ["O", 0.549, 0.0432, 0.743], ["La", 0.2832, 0.2282, 0.7663], ["La", 0.6096, 0.6435, 0.8607], ["O", 0.9714, 0.0426, 0.9625], ["O", 0.3945, 0.1252, 0.7866], ["Ca", 0.6996, 0.228, 0.9352], ["O", 0.7896, 0.087, 0.7867], ["O", 0.1342, 0.398, 0.7398], ["O", 0.2312, 0.2463, 0.8132], ["O", 0.6011, 0.3261, 0.6122], ["Ca", 0.0273, 0.822, 0.7183], ["O", 0.3033, 0.6791, 0.9593], ["O", 0.3583, 0.5967, 0.8495], ["O", 0.0599, 0.4599, 0.9124], ["O", 0.7895, 0.4475, 0.9156], ["La", 0.9448, 0.8482, 0.6407], ["O", 0.0096, 0.0469, 0.6141], ["Ca", 0.3996, 0.5515, 0.9445], ["La", 0.0195, 0.2406, 0.8076], ["O", 0.8001, 0.6633, 0.6714], ["Ca", 0.6369, 0.3536, 0.8777], ["Ca", 0.0283, 0.4042, 0.698], ["O", 0.2728, 0.4145, 0.9066], ["La", 0.0422, 0.9188, 0.9372], ["O", 0.9025, 0.6916, 0.7544], ["Ca", 0.9326, 0.0117, 0.8717], ["La", 0.952, 0.8508, 0.7927], ["La", 0.9688, 0.5026, 0.7566], ["Ca", 0.7028, 0.5921, 0.9313], ["O", 0.1684, 0.71, 0.7284], ["O", 0.7152, 0.7128, 0.8034], ["O", 0.149, 0.9095, 0.6704], ["La", 0.0067, 0.7406, 0.8725], ["O", 0.5612, 0.0307, 0.9621], ["O", 0.363, 0.6854, 0.6148], ["O", 0.9584, 0.4501, 0.6134], ["O", 0.1838, 0.3681, 0.6146], ["O", 0.8623, 0.8185, 0.9026], ["La", 0.6767, 0.8846, 0.9223], ["Ca", 0.8497, 0.4773, 0.8237], ["La", 0.363, 0.9413, 0.9352], ["O", 0.5546, 0.6551, 0.9063], ["O", 0.842, 0.2845, 0.729], ["La", 0.317, 0.9083, 0.7595], ["O", 0.0334, 0.9291, 0.8396], ["O", 0.1598, 0.8347, 0.7982], ["La", 0.3493, 0.5809, 0.7389], ["O", 0.0325, 0.4653, 0.7985], ["O", 0.4672, 0.8597, 0.9031], ["O", 0.171, 0.5881, 0.6685], ["O", 0.128, 0.1037, 0.9046], ["Ca", 0.1713, 0.1183, 0.6934], ["La", 0.9614, 0.2412, 0.6369], ["La", 0.0605, 0.2544, 0.9305], ["O", 0.8708, 0.6751, 0.9617], ["O", 0.5267, 0.4633, 0.9609], ["O", 0.0192, 0.236, 0.8542], ["Ca", 0.2736, 0.8022, 0.689]]}, "definitions": "The barrier for holes is the channel's valence edge less the insulator's, and that for electrons is the insulator's conduction edge less the channel's. By our own rule, the glass's valence edge passes over one filled level for every 20 anions, which in oxides usually puts it 0.2 to 0.7 eV under the highest, and with nitrogen can put it further. Its conduction edge passes over up to as many empty levels that are spread over fewer than ten atoms.", "run_times": ["r²SCAN and HSE06 on the channel's crystal (4 atoms): 11 s on 16 vCPUs (Intel Xeon).", "melt, quench and vibrations of the glass with PET-MAD, 6 runs (94 atoms): 1,163 to 2,725 s each on 4 vCPUs (AMD EPYC, Intel Xeon).", "r²SCAN relaxation of the glass in the DFT code, 6 runs (94 atoms): 136 to 873 s each on 16 vCPUs (AMD EPYC, Intel Xeon).", "levels of the glass in the DFT code, once with HSE06 and twice with dielectric-dependent PBE0, 6 runs (94 atoms): 455 to 808 s each on 16 vCPUs (AMD EPYC, Intel Xeon).", "melt and quench of the insulator on the channel with PET-MAD, 10 runs (278 atoms): 1,250 to 2,015 s each on 16 vCPUs (AMD EPYC).", "r²SCAN relaxation of the stack in the DFT code, 10 runs (368 atoms): 431 to 1,624 s each on 16 vCPUs (AMD EPYC, Intel Xeon)."]}